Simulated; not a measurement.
{"formula": "CdAl3(BO3)4", "space_group": "R32", "property": "electric field gradients and quadrupole couplings", "method": {"name": "r²SCAN", "program": "dft", "known_error": "In our tests on 74 crystals, none a known magnet or with a U, 83 quadrupole couplings lay typically 10% from the measured ones, but small ones can be far off, and in four salts with nearly degenerate d orbitals Fe's Mössbauer splittings were mostly 1.6 to 3 times too large."}, "notes": ["The gradients are for atoms at rest. Vzz is the tensor's principal value of largest size. A coupling is the size of eQVzz/h, for the isotope's tabulated quadrupole moment Q (Stone, IAEA, INDC(NDS)-0833, 2021). A site's number counts its element's sites in the structure's order.", "The gradients are those of the magnetic state, whose order, uneven filling of the orbitals or slight distortion can give a site a gradient or an asymmetry that the structure's symmetry forbids. Where it makes a site's atoms differ, the largest is given. An NQR line leaves out the hyperfine field of that order, which would split it.", "The remaining notes are on the crystal's structure and ground state.", "Without a U, r²SCAN can turn an insulating oxide or halide with moments into a metal.", "r²SCAN can give a metal moments that are too large, or that the real one lacks, and can choose the wrong order."], "caution": "Some of these results are doubtful; see the notes after them.", "structure": {"cell": {"a": 9.276, "c": 7.245}, "sites": [["Cd", "3a", 0, 0, 0], ["Al", "9d", 0.5579, 0, 0], ["B", "3b", 0, 0, 0.5], ["B", "9e", 0.4433, 0, 0.5], ["O", "9e", 0.5914, 0, 0.5], ["O", "9e", 0.8519, 0, 0.5], ["O", "18f", 0.0348, 0.2208, 0.189]], "relaxed_in": "r²SCAN", "starting_structure": "a calculated one from the Alexandria database"}, "values": {"sites": {"Cd": {"Vzz_1e21_V_per_m2": -2.05, "asymmetry": 0.0}, "Al": {"Vzz_1e21_V_per_m2": 0.86, "asymmetry": 0.31, "Vzz_axis": "at 79° to its shortest bond (to O)", "isotope": "27Al", "quadrupole_coupling_size_MHz": 3.06, "highest_NQR_line_MHz": 0.9}, "B1": {"Vzz_1e21_V_per_m2": 3.0, "asymmetry": 0.0, "isotope": "11B", "quadrupole_coupling_size_MHz": 2.94, "highest_NQR_line_MHz": 1.47}, "B2": {"Vzz_1e21_V_per_m2": 2.82, "asymmetry": 0.04, "isotope": "11B", "quadrupole_coupling_size_MHz": 2.77, "highest_NQR_line_MHz": 1.38}, "O1": {"Vzz_1e21_V_per_m2": -6.43, "asymmetry": 0.84, "isotope": "17O", "quadrupole_coupling_size_MHz": 3.98, "highest_NQR_line_MHz": 1.08}, "O2": {"Vzz_1e21_V_per_m2": -6.05, "asymmetry": 0.87, "isotope": "17O", "quadrupole_coupling_size_MHz": 3.74, "highest_NQR_line_MHz": 1.01}, "O3": {"Vzz_1e21_V_per_m2": -5.18, "asymmetry": 0.77, "isotope": "17O", "quadrupole_coupling_size_MHz": 3.21, "highest_NQR_line_MHz": 0.882}}}, "ground_state": {"method": "r²SCAN", "program": "dft", "energy_above_hull_meV_per_atom": 34, "magnetic_order": "ferromagnetic", "kind_of_order_is_decided_in_this_method": false}, "notes_on_the_results": {"notes": ["By Löwdin's projections, Al's p orbital along the axis of Vzz holds 0.39 electrons, and the two across it 0.41 each on average. These counts move charge from anions to cations, so they compare only between sites with like neighbours, and to about 0.03 electron. In our tests an imbalance of under 0.2 electron followed the gradient poorly.", "At Cd, B1, B2, O1, O2 and O3, a coarser mesh of k-points may change the gradient by up to a quarter, or by 0.04 × 10²¹ V/m² where it is small.", "Where the asymmetry is near 1, Vzz's sign and axis say little.", "The remaining notes are on the crystal's structure and ground state.", "The magnetic order is undecided, since a rougher run with opposed spins, which are slight within the atomic spheres, ended near or below parallel spins and wasn't followed up.", "The ground state's Fermi level lies about 0.2 eV below a gap of about 4.8 eV, with 1 hole between them for every 20 atoms. A functional without exact exchange, or a high symmetry, can spread out a carrier that the real crystal traps."]}, "run_times": {"this_property": ["r²SCAN single point with electric field gradients, 2 runs (20 atoms, spin-polarised): 45 s (540 k-points) and 90 s (11×11×11 k-mesh) on 16 vCPUs (Intel Xeon).", "r²SCAN single point (20 atoms, 540 k-points, spin-polarised): 39 s on 16 vCPUs (Intel Xeon).", "Together these used 46 vCPU-minutes."]}}